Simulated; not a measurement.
{"formula": "Rb2MnGeTe4", "space_group": "I-42m", "property": "relaxed structure and formation energy", "method": {"name": "r²SCAN+rVV10", "program": "dft"}, "notes": ["A learned potential took the relaxation's first steps, and DFT finished it. No distortion of lower symmetry was looked for, except any that an order of spins or orbitals brings, so the crystal may be unstable against one.", "The values with spin–orbit coupling rest on a further run, with no atom moved and the spins started along c. All the others leave it out.", "The hull is built from a list of measured and predicted phases of these elements, in the same method. Most of those were relaxed by a learned potential and then loosely by DFT, which in a few left the potential's cell as it was.", "In our tests the cohesive energies of 22 transition metals missed by 0.4 eV per atom on average, and a compound carries its elements' errors in proportion.", "Our list of phases has no other structure of this formula, so none was compared.", "Its gap is called direct or indirect in the zone of the magnetic cell, which is twice as large as the crystal's primitive cell and folds its bands.", "Without a U, the gap in r²SCAN+rVV10 of a compound with moments on an open d shell can be several times too narrow.", "With spin–orbit coupling a gap in r²SCAN+rVV10 is usually too narrow, so it needn't be nearer the real one than the gap without.", "r²SCAN+rVV10 can choose the wrong magnetic order, or give one to a crystal that really has none."], "structure": {"cell": {"a": 8.757, "c": 7.114}, "sites": [["Rb", "4c", 0, 0.5, 0], ["Mn", "2a", 0, 0, 0], ["Ge", "2b", 0, 0, 0.5], ["Te", "8i", 0.1632, 0.1632, 0.2667]], "relaxed_in": "r²SCAN+rVV10", "before_relaxation": {"source": "a calculated one from the Alexandria database", "space_group": "I-42m", "cell": {"a": 8.954, "c": 7.216}, "sites": [["Rb", "4c", 0, 0.5, 0], ["Mn", "2a", 0, 0, 0], ["Ge", "2b", 0, 0, 0.5], ["Te", "8i", 0.1598, 0.1598, 0.2641]]}}, "values": {"formation_energy_eV_per_atom": -0.739, "energy_above_hull_meV_per_atom": 0, "cohesive_energy_eV_per_atom": 3.14, "band_gap_eV": 0.8, "gap_is_direct": false, "least_direct_gap_eV": 0.98, "density_g_per_cm3": 4.92, "volume_Å3_per_atom": 34.09, "magnetic_order": "antiferromagnetic", "kind_of_order_is_decided_in_this_method": true, "net_moment_μB_per_formula_unit": 0.0, "formation_energy_with_spin_orbit_eV_per_atom": -0.735, "band_gap_with_spin_orbit_eV": 0.64, "dimensions_of_bonding": 3, "is_polar": false, "nearest_neighbours_Å": {"Ge–Te": 2.61, "Mn–Te": 2.77, "Rb–Rb": 3.56}, "neighbours": {"Rb": "2 Rb at 3.56 Å and 8 Te (4 at 3.67 and 4 at 3.79 Å)", "Mn": "4 Te at 2.77 Å [MnTe₄ tetrahedron, angles 94 to 118°]", "Ge": "4 Te at 2.61 Å [GeTe₄ tetrahedron, angles 101 to 114°]", "Te": "1 Ge at 2.61 Å, 1 Mn at 2.77 Å (Ge–Te–Mn 83°) and 4 Rb (2 at 3.67 and 2 at 3.79 Å)"}, "shortest_distances_of_other_pairs_Å": {"Mn–Ge": 3.56}, "lowest_mixture_of_other_formulas": [{"formula": "Rb2GeTe4", "space_group": "P2_1/c", "share_of_atoms": 0.408, "formation_energy_eV_per_atom": -0.678, "structure_is_by_analogy": true}, {"formula": "Rb2Mn3Te4", "space_group": "Ibam", "share_of_atoms": 0.375, "formation_energy_eV_per_atom": -0.913, "structure_is_from": "the Materials Project"}, {"formula": "Rb3GeTe3", "space_group": "C2/c", "share_of_atoms": 0.117, "formation_energy_eV_per_atom": -0.963, "structure_is_by_analogy": true}, {"formula": "GeTe", "space_group": "R-3m", "share_of_atoms": 0.1, "formation_energy_eV_per_atom": -0.069, "structure_is_from": "Alexandria"}], "energy_above_that_mixture_meV_per_atom": -1}, "notes_on_the_results": {"notes": ["Through its 4 Te, Mn shares edges with 2 Ge. Through its 4 Te, Ge shares edges with 2 Mn. That count leaves out Rb.", "The formation energy is relative to bcc Rb, antiferromagnetic δ-Mn (lower in r²SCAN+rVV10 than its usual form), diamond Ge and trigonal Te."], "on_the_method": {"known_error": "On compounds with a large volume per atom in our tests, it missed measured formation enthalpies by 0.06 eV per atom and volumes by 1.7% on average. Its competing phases and elements may have used any of our builds. Put on one zero, their energies agreed within 0.13 meV per atom in nine of ten, but about one magnetic run in fifty ended in another state."}}, "run_times": {"relaxation_and_ground_state": ["The learned potential PET-OMat, first guess at the structure, which DFT may not use (8 atoms): 6 s on 4 vCPUs (Intel Xeon).", "r²SCAN+rVV10 single point, 8 runs (spin-polarised): from 13 s (8 atoms, 45 k-points, light settings) to 47 s (8 atoms, 6×6×6 k-mesh) on 4 vCPUs (Intel Xeon), summing to 3.6 min.", "r²SCAN+rVV10 single point, 2 runs (16 atoms, spin-polarised): 13 s (32 k-points, light settings) and 28 s (108 k-points) on 16 vCPUs.", "r²SCAN+rVV10 relaxation (8 atoms, 4×4×4 k-mesh, spin-polarised, 7 steps): 20 s on 16 vCPUs (Intel Xeon).", "r²SCAN+rVV10 single point with band energies, 3 runs (16 atoms, spin-polarised): from 25 s (30 k-points, bands at 10 k-points) to 74 s (108 k-points, bands at 75 k-points) on 16 vCPUs (Intel Xeon), summing to 2.4 min.", "r²SCAN+rVV10+SOC single point with band energies, 2 runs (16 atoms, 30 k-points): 49 s (bands at 10 k-points) and 83 s (with a search for the band edges over many further k-points) on 16 vCPUs (Intel Xeon).", "Together these used 1.7 vCPU-hours."]}}